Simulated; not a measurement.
{"material": "amorphous Ge₃₉Sb₃₁Te₃₀", "family": "selector and phase-change alloys", "design": {"base": "Ge", "second": "Te", "second_percent": 30, "third": "Sb", "third_percent": 31, "fourth": null, "fourth_percent": 0}, "nominal_atomic_percent": {"Ge": 39.0, "Sb": 31.0, "Te": 30.0}, "method": "One cell of this glass, which learned potentials quenched from the melt and DFT then relaxed. One cell's values scatter about the glass's. The melts were cooled under a load, which was chosen to bring six trial glasses near their measured densities. So fast a quench leaves more disorder than a real glass has, and the composition may really crystallise or unmix. VASP then calculated the cells in r²SCAN+rVV10 at one k-point, without spin. A cell counts as relaxed if no force is over 0.15 eV/Å. A learned potential proposes how the ions follow a strain or a field, and directions in which it slides are pinned. That can leave one cell's modulus a fifth too high. The moduli are Voigt's averages, an upper bound. Neighbours are counted within 0.4 Å of the sum of their covalent radii but not across four-membered rings, and their means are over the atoms. The mean bond length averages each kind of bond's median. The formation energy is from the elements' crystals and molecules, whose runs had their own cutoff and k-meshes, with no correction. The electrons' responses are plain r²SCAN's. The spectrum is of independent electrons on a finer mesh, with the empty bands raised by HSE06's shift. Tauc's line is fitted where α is 100,000 to 400,000 per cm. The index is at 1550 nm, from that spectrum alone. The index leaves out the defects' absorption, below the Tauc gap or under 0.25 eV in r²SCAN. A nearly gapless cell's index can be a fifth from the others'.", "check_against_measurements": {"summary": "Against measurements on chalcogenide films and glasses, this method's mean error, and its root-mean-square error in a change, were: density 3% low and 4% (32 cases, and 1 with no value); Young's modulus 14% low and 20% (32 cases); index 7% high and 11% (18 cases); dielectric constant κ 4% high and 24% (8 cases, and 2 with no value); Tauc gap 22% low and 29% (27 cases). Over amorphous materials of all sorts, they were 1% high and 2% for 50 bond lengths, and 1% high and 13% for 53 coordination numbers. Between like materials the Tauc gap did no better than predicting no change. There were too few cases to judge dielectric constant κ. No formation energy or thermal conductivity was compared.", "properties": {"density": {"bar": "met", "least_change_taken_as_resolved": "10%"}, "Young's modulus": {"bar": "missed, with an error in a change of 20%, against a bar of 13% and 44% for predicting no change", "least_change_taken_as_resolved": "22%"}, "refractive index": {"bar": "missed, with an error in a change of 11%, against a bar of 3.5% and 22% for predicting no change", "least_change_taken_as_resolved": "13%"}, "mean bond length": {"bar": "missed, with an error in a change of 2.7% among films, against a bar of 2% and 22% for predicting no change", "least_change_taken_as_resolved": "4%"}, "mean coordination number": {"bar": "missed, with an error in a change of 13% (15% among films), against a bar of 10% and 69% for predicting no change", "least_change_taken_as_resolved": "17%"}}, "failed": {"Tauc gap, between like materials": "an error in a change of 29%, against a bar of 9% and 24% for predicting no change"}}, "atoms_in_the_cell": {"Ge": 38, "Sb": 30, "Te": 29}, "density_g_per_cm3": 5.696, "youngs_modulus_gpa": 38.675, "mean_coordination": 3.155, "mean_bond_length_angstrom": 2.694, "formation_energy_ev_per_atom": 0.083, "refractive_index": 5.39, "tauc_gap_ev": 0.287, "bulk_modulus_gpa": 26.311, "shear_modulus_gpa": 15.408, "hse06_gap_between_levels_at_gamma_ev": 0.627, "failures": ["It gave no response to a field. Its ε∞ was very uneven or far too large, as a level in the gap can make it, and is left out."], "structure_from_the_learned_potential": {"cubic_cell_side_angstrom": 14.368, "positions_angstrom": {"Ge": [[14.153, 11.365, 1.117], [0.353, 13.119, 7.839], [9.632, 10.809, 4.208], [14.278, 0.096, 5.733], [3.258, 3.388, 10.898], [0.106, 5.694, 4.401], [13.703, 3.419, 9.289], [1.6, 9.872, 12.4], [2.795, 2.479, 7.073], [14.135, 4.237, 13.019], [8.093, 1.701, 7.874], [4.372, 3.574, 0.759], [14.363, 1.33, 1.191], [11.069, 14.154, 8.787], [4.07, 11.206, 6.857], [7.99, 8.606, 1.386], [1.62, 2.421, 9.291], [7.425, 11.237, 5.265], [6.321, 9.1, 4.67], [5.843, 11.7, 1.818], [5.403, 8.894, 10.003], [10.194, 8.622, 5.069], [1.535, 11.286, 6.566], [5.784, 9.292, 2.274], [7.925, 8.82, 13.283], [3.169, 5.773, 11.552], [13.333, 13.59, 1.945], [13.592, 5.773, 8.468], [14.178, 9.164, 6.118], [1.671, 2.43, 2.64], [14.02, 7.374, 10.313], [9.471, 7.179, 12.248], [3.798, 9.928, 13.635], [5.468, 3.262, 9.877], [0.849, 6.244, 12.136], [5.945, 1.112, 8.85], [9.553, 10.527, 1.775], [5.617, 8.672, 12.447]], "Sb": [[5.926, 5.241, 8.095], [7.275, 3.531, 11.796], [0.395, 1.638, 12.924], [11.399, 7.18, 3.243], [6.808, 13.668, 10.67], [9.378, 2.784, 9.932], [9.628, 0.168, 11.02], [3.694, 12.364, 0.423], [8.73, 13.937, 3.045], [11.171, 6.055, 7.516], [9.418, 14.083, 6.689], [9.371, 10.447, 9.239], [11.593, 10.977, 12.511], [8.111, 12.472, 0.621], [3.464, 8.264, 1.318], [8.503, 6.162, 2.429], [6.113, 13.203, 4.031], [1.018, 9.567, 9.8], [11.62, 8.887, 7.281], [12.044, 0.007, 4.188], [2.179, 10.716, 2.322], [11.863, 4.954, 4.96], [5.916, 2.984, 4.499], [8.018, 7.123, 5.174], [7.535, 8.424, 8.439], [8.696, 11.104, 12.161], [12.944, 5.394, 0.709], [7.553, 12.172, 7.792], [10.153, 1.862, 14.257], [11.925, 9.714, 0.709]], "Te": [[1.726, 14.254, 9.811], [12.702, 12.155, 9.17], [3.223, 1.733, 12.934], [12.217, 1.952, 7.692], [8.284, 6.195, 10.049], [2.058, 4.806, 1.683], [3.951, 4.598, 5.972], [3.676, 6.995, 9.282], [3.998, 1.354, 2.396], [0.79, 2.617, 5.265], [1.007, 6.711, 6.76], [4.452, 0.45, 6.78], [1.723, 12.998, 4.48], [6.806, 0.973, 13.009], [14.104, 8.356, 3.545], [8.064, 3.799, 6.337], [11.874, 11.746, 5.151], [5.119, 6.204, 13.217], [0.454, 8.011, 13.984], [11.575, 8.349, 11.096], [4.194, 8.63, 6.068], [12.147, 3.95, 11.355], [11.41, 13.658, 0.087], [0.441, 12.147, 13.053], [4.138, 11.114, 9.609], [5.678, 5.321, 2.849], [8.279, 2.162, 2.071], [10.197, 5.258, 13.896], [12.255, 2.811, 1.833]]}}, "structure_relaxed_by_dft": {"cubic_cell_side_angstrom": 14.339, "positions_angstrom": {"Ge": [[14.117, 11.371, 1.125], [0.176, 13.113, 7.843], [9.561, 10.767, 4.249], [14.146, 0.052, 5.737], [3.242, 3.399, 10.856], [0.183, 5.654, 4.326], [13.64, 3.357, 9.477], [1.57, 9.923, 12.348], [2.617, 2.635, 6.984], [14.243, 4.204, 13.157], [8.078, 1.735, 7.93], [4.494, 3.509, 0.456], [0.447, 1.271, 1.39], [10.944, 14.055, 9.002], [3.947, 11.231, 6.802], [7.983, 8.618, 1.237], [1.605, 2.462, 9.283], [7.322, 11.275, 5.264], [6.228, 9.149, 4.577], [5.918, 11.826, 1.709], [5.304, 8.917, 9.929], [10.115, 8.564, 5.15], [1.421, 11.295, 6.57], [5.821, 9.411, 2.161], [7.984, 8.64, 13.079], [3.094, 5.798, 11.463], [13.392, 13.611, 1.957], [13.587, 5.669, 8.526], [14.13, 9.083, 6.167], [2.113, 2.354, 3.037], [13.866, 7.37, 10.306], [9.091, 6.545, 12.182], [3.804, 9.981, 13.517], [5.447, 3.306, 9.824], [0.771, 6.259, 12.12], [5.888, 1.121, 8.838], [9.516, 10.541, 1.788], [5.615, 8.723, 12.361]], "Sb": [[5.873, 5.209, 7.923], [7.208, 3.597, 11.803], [0.406, 1.548, 13.032], [11.401, 7.178, 3.297], [6.691, 13.711, 10.816], [9.38, 2.803, 10.011], [9.494, 0.208, 11.21], [3.784, 12.45, 0.224], [8.731, 14.028, 3.101], [11.194, 5.869, 7.485], [9.44, 14.102, 6.789], [9.33, 10.39, 9.207], [11.615, 10.48, 12.379], [8.284, 12.598, 0.619], [3.483, 8.341, 1.285], [8.478, 6.194, 2.383], [6.029, 13.248, 3.999], [1.024, 9.497, 9.769], [11.636, 8.704, 7.337], [11.95, 14.275, 4.164], [2.305, 10.876, 2.199], [11.879, 4.875, 4.905], [5.855, 2.895, 4.323], [7.87, 7.123, 5.126], [7.315, 8.637, 8.196], [8.754, 11.023, 12.047], [13.19, 5.271, 1.019], [7.513, 12.218, 7.79], [10.473, 2.019, 14.288], [11.87, 9.662, 0.812]], "Te": [[1.742, 14.199, 9.684], [12.611, 12.024, 9.247], [3.252, 1.665, 12.828], [12.098, 1.863, 7.911], [8.092, 6.298, 9.532], [2.246, 4.633, 1.576], [3.8, 4.547, 5.551], [3.657, 6.976, 9.186], [4.456, 1.281, 2.032], [0.313, 2.634, 5.685], [1.015, 6.636, 6.779], [4.367, 0.644, 6.682], [1.736, 13.037, 4.495], [6.723, 1.095, 13.115], [14.049, 8.39, 3.574], [8.038, 3.748, 6.29], [11.794, 11.695, 5.223], [5.047, 6.277, 13.112], [0.432, 8.099, 13.909], [11.241, 7.918, 11.111], [4.0, 8.674, 5.841], [12.103, 3.926, 11.61], [11.511, 13.695, 0.063], [0.322, 12.189, 12.996], [3.978, 11.125, 9.591], [5.671, 5.298, 2.659], [8.522, 2.297, 2.092], [10.511, 5.319, 14.217], [12.534, 2.673, 1.972]]}}, "run_times": ["melt and quench on a learned NEP in LAMMPS, and an anneal on PET-MAD-S 1.6, 6 runs (97 to 103 atoms): 909 to 1,128 s each on 4 vCPUs (AMD EPYC).", "r²SCAN+rVV10 relaxation in VASP, 6 runs (97 to 103 atoms): 392 to 1,558 s each on 16 vCPUs (AMD EPYC, Intel Xeon).", "r²SCAN response to a field in VASP, with no result, 3 runs: 75 to 131 s each on 16 vCPUs (AMD EPYC).", "r²SCAN+rVV10 elastic constants in VASP, 6 runs (97 to 103 atoms): 626 to 1,663 s each on 16 vCPUs (AMD EPYC, Intel Xeon).", "HSE06 levels in VASP, 4 runs (97 to 103 atoms): 142 to 355 s each on 16 vCPUs (AMD EPYC, Intel Xeon).", "r²SCAN optical spectrum in VASP, 4 runs (97 to 103 atoms): 380 to 627 s each on 16 vCPUs (AMD EPYC, Intel Xeon).", "r²SCAN response to a field in VASP (97 atoms): 4,604 s on 16 vCPUs (Intel Xeon).", "r²SCAN+rVV10 force constants in VASP (97 atoms): 760 s on 16 vCPUs (AMD EPYC)."]}